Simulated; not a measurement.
{"reaction": "[Ce(H₂O)₈]³⁺ + C₆H₅O₃⁻ ⇌ [Ce(C₆H₅O₃)(H₂O)₆]²⁺ + 2 H₂O", "what": "Binding of C₆H₅O₃⁻, to give Ce(III) with 1 × maltolate, at a net charge of +2", "ligand": {"name": "maltolate", "as_a_neutral_molecule": "C₆H₆O₃", "SMILES_without_its_movable_protons,_and_with_its_donors_numbered": "Cc1occc(=[O:1])c1[O-:2]"}, "about": "An equilibrium in water at 25 °C and infinite dilution, of the sort that decides what wet etches, cleans and polishes dissolve and keep in solution. A complex here has one central atom, and is given in its lowest form found, with whatever number of bound waters that has. Ions and ligands are crossed to fill series, so many of these species would really precipitate, polymerise or react further, or form too slowly to be seen, and none of that is considered.", "series": ["Binding of C₆H₅O₃⁻, to give M(III) with 1 × maltolate, at a net charge of +2", "Binding of L, with a charge of −1, to give Ce(III) with 1 × L, at a net charge of +2", "Binding of C₆H₅O₃⁻, to give Ce(III) with n × maltolate, at a net charge of +3 − n"], "method": {"solvent": "There are two models of the water, both inside a continuum. The fuller one gives each solute 12 explicit outer waters, beyond any that are bound to its centre. The other has no outer waters. The continuum has no hydrogen bonds, and hydrates small or highly charged ions too weakly, so without outer waters a reaction that neutralises charge is often too favourable by many powers of ten.", "structures": "The learned potential OrbMol-v2, with a cheap continuum and corrections from DFT, searched the number of bound waters, the donors, the protons' places, the shape and the conformation. The lowest forms were then relaxed in B3LYP-D4 by PySCF, in C-PCM water with SMD's radii, with def2-SVP on H to F, def2-TZVP on heavier atoms (less the main groups' f functions), and diffuse functions on N, chalcogens and halogens. They were ranked by their free energy in ωB97M-V, the main method, less 8 kJ/mol for each bound water, which is our estimate of its gain from outer waters. The lowest was given outer waters, as were any close second and any likely form with one or two more bound waters, which may last only among outer ones. The lowest of those was then taken, by that method and the potential's vibrations, or by DFT's own where those were in doubt. It's used in every method. The model with no outer waters uses the form from which that cluster was begun, which needn't be its own lowest. Except under its clusters, a species is described below as it is with no outer waters.", "outer_waters": "The learned potential searched about 250 arrangements of the outer waters on that form, and B3LYP-D4 relaxed the whole of the likeliest cluster in which the solute keeps its protons and ligands. Its vibrations are from one-sided differences of DFT's forces, less the potential's estimate of their anharmonic error. A solute X has the chemical potential of X(H₂O)₁₂, less that of (H₂O)₁₂ at a twelfth of the liquid's concentration. One minimum so stands for the liquid's many arrangements. Bound waters may come off as it relaxes, which leaves more than 12 outer ones, and those further ones are subtracted at water's own chemical potential. The solute's conformation isn't searched again among the waters, so it may keep an inner hydrogen bond that they would really open. A free ligand, or an ion with only water's ligands, usually has the mean of two or three independent searches. Any CCSD(T) value with outer waters is ωB97M-V's, plus what CCSD(T) changes in the reaction without them, in which each proton is for this counted as H₃O⁺ less H₂O. There is none if a species has another form among the waters.", "free_energies": "All methods share the terms for nuclear motion: a rigid rotor with B3LYP-D4's unscaled harmonic vibrations, from differences of its forces, with Grimme's free-rotor entropy for modes under about 100 cm⁻¹. Small imaginary wavenumbers, which waters' nearly free turns often give, count as real. The terms include the spin's multiplicity and the symmetry number, which for a complex and its clusters is that of its donors on the nearest ideal polyhedron, halved if it's chiral and its ligand isn't. A linear complex has the whole molecule's, if that is larger. Other forms, conformers and orbital degeneracy aren't counted. Solutes are at 1 mol/L, and water is the pure liquid.", "stand_ins": "So it searched again, with a closed-shell element standing in for the centre, for the forms and outer waters of [Ce(H₂O)₈]³⁺, and for the forms and outer waters of [Ce(C₆H₅O₃)(H₂O)₆]²⁺. DFT relaxed both results with the real element, and the second was taken if it was clearly lower or a new form.", "energies": "Final energies are single points by PySCF, in the def2-TZVPD basis with density fitting, in SMD's continuum of water at 25 °C, with SMD18's radii for Br and I and at least 2 Å for each metal. Elements past Kr have def2's scalar-relativistic core potentials, and there is no other relativity, no spin–orbit coupling and no counterpoise correction. The second continuum is C-PCM, with 1.2 times the van der Waals radii (1.32 Å for H, and at least 2.4 Å for metals) and no surface tensions. The values in a vacuum are on the same structures. There most ions with two or more negative charges don't bind their last electrons, which only the basis holds in. Ce has def2-TZVP, with no diffuse functions. Open shells are unrestricted. Several fillings of the centre's open shell were tried where its levels lie close. ", "water": "With outer waters, a water molecule's chemical potential is the step from (H₂O)₁₂ to (H₂O)₁₃, by the means of about 16 searches of each. Without them, it's that of one molecule in the continuum, at 55.34 mol/L.", "properties": "Charges, spins and Wiberg's bond orders are of ωB97M-V's orbitals in SMD, in intrinsic atomic orbitals that are built on the free atoms' Hartree–Fock orbitals. The frontier levels are that calculation's too, where the lowest empty one is often a diffuse state, and the dipole is about the centre of mass.", "tests": "Of 464 species that were searched again with twice the starts, 13 came out over 14 kJ/mol lower with outer waters, which is 2.5 powers of ten in a constant, and 13 as much higher. The largest fall was 25 kJ/mol. Of 925 searches of outer waters on ions that had several, 1 ended over 25 kJ/mol above their middle one, or the lower of two. Such a stray is left out, but wouldn't be noticed in a complex with a ligand, which nearly always has only one. In 189 reactions with no outer waters, ωB97M-V/def2-QZVPPD was 2.9 kJ/mol from the main method on average (4.2% of their free energies' mean size). In 189 reactions with no outer waters, ωB97M-V by Psi4 was 0.9 kJ/mol from the main method on average (1.3% of their free energies' mean size).", "runs": "The runs below include those on rival forms, whose warnings needn't apply to the forms that are used."}, "results": [{"model": "with 12 outer waters", "equation": "[Ce(H₂O)₈]³⁺ + C₆H₅O₃⁻ ⇌ [Ce(C₆H₅O₃)(H₂O)₆]²⁺ + 2 H₂O", "known_error": "Against 553 binding constants that were measured, or follow from measured constants, ωB97M-V's values with 12 outer waters were 2.5 powers of ten off on average (50% of their mean size), with a mean error of +1.8. The other methods' average misses were: PBE0-D3(BJ) 3.3, r²SCAN-D4 2.9, CCSD(T) 2.5 (on 131). Between like-charged cases that differ only in the ion or the ligand, the 2741 changes were off by 67% of their measured mean size, and 92% of the 1754 of a power of ten or more had the right sign. Within one oxidation state, the 2708 changes were off by 67% of their measured mean size, and 92% of the 1736 of a power of ten or more had the right sign. The check of ωB97M-V, whose marks were 2 powers of ten, 50% and 85%, was missed. For the 172 with a ligand that we class, like this one, as binding by two donors, the mean error was +2.3, with a standard deviation of 1.8. For the 51 with this case's charges, the mean error was +0.3, with a standard deviation of 2.1. For the 12 with this ion, the mean error was +1.8, with a standard deviation of 2.0. Too few have this ligand to give an error for those.", "scatter": "Independent searches of one solute's outer waters scatter by about 6 kJ/mol, which here is a standard deviation of about 1.4 in the value.", "log₁₀ K of binding": {"ωB97M-V": 9.4, "PBE0-D3(BJ)": 10.6, "r²SCAN-D4": 9.8}, "agreement": "The 3 methods agree in sign, and span 1.2, or 13% of ωB97M-V's value. They share the structures and the model of the water, whose errors aren't in that spread."}, {"model": "with no outer waters", "equation": "[Ce(H₂O)₈]³⁺ + C₆H₅O₃⁻ ⇌ [Ce(C₆H₅O₃)(H₂O)₆]²⁺ + 2 H₂O", "known_error": "Against 553 binding constants that were measured, or follow from measured constants, ωB97M-V's values with no outer waters were 9.3 powers of ten off on average (185% of their mean size), with a mean error of +9.3. The other methods' average misses were: PBE0-D3(BJ) 10.0, r²SCAN-D4 10.1, LC-ωPBE-D3(BJ) 10.4, CCSD(T) 9.1 (on 188). Between like-charged cases that differ only in the ion or the ligand, the 2741 changes were off by 121% of their measured mean size, and 93% of the 1754 of a power of ten or more had the right sign. Within one oxidation state, the 2708 changes were off by 120% of their measured mean size, and 93% of the 1736 of a power of ten or more had the right sign. The check of ωB97M-V, whose marks were 2 powers of ten, 50% and 85%, was missed. For the 172 with a ligand that we class, like this one, as binding by two donors, the mean error was +9.8, with a standard deviation of 4.6. For the 51 with this case's charges, the mean error was +10.5, with a standard deviation of 5.4. For the 12 with this ion, the mean error was +8.8, with a standard deviation of 4.4. Too few have this ligand to give an error for those.", "log₁₀ K of binding": {"ωB97M-V": 15.1, "PBE0-D3(BJ)": 15.1, "r²SCAN-D4": 15.1, "LC-ωPBE-D3(BJ)": 15.5}, "agreement": "The 4 methods agree in sign, and span 0.4, or 3% of ωB97M-V's value. They share the structures and the model of the water, whose errors aren't in that spread.", "in_another_continuum": {"ωB97M-V in C-PCM": 24.2}}], "free_energy's_parts_kJ_per_mol": {"ωB97M-V energy in a vacuum": -1318.0, "ωB97M-V SMD solvation": 1234.2, "B3LYP-D4 nuclear motion, with spin and symmetry": -2.2, "total with no outer waters": -86.0, "ωB97M-V change to the model with outer waters": 32.5, "total with 12 outer waters": -53.5}, "species": [{"species": "[Ce(H₂O)₈]³⁺", "spin": "doublet", "spins_tried": ["doublet"], "ωB97M-V_⟨S²⟩": 0.75, "coordination_number": 8, "shape": "square antiprismatic", "bonds_to_the_centre": [{"donor": "H₂O", "B3LYP-D4_lengths_Å": [2.553, 2.557, 2.558, 2.562, 2.57, 2.571, 2.587, 2.587], "ωB97M-V_bond_orders": [0.32, 0.32, 0.32, 0.32, 0.31, 0.31, 0.3, 0.3]}], "ωB97M-V_charges_e": {"Ce": 1.59, "H₂O, on average": 0.18}, "ωB97M-V_spin_on_the_centre": 1.0, "most_positive_proton": {"on": "O", "ωB97M-V_charge_e": 0.432, "B3LYP-D4_bond_length_Å": 0.971}, "ωB97M-V_levels_eV": {"highest filled": -9.406, "lowest empty": 0.148}, "ωB97M-V_dipole_D": 0.64, "ωB97M-V_SMD_solvation_energy_kJ_per_mol": -1853.2, "B3LYP-D4_zero_point_energy_kJ_per_mol": 493.0, "symmetry_number": 8, "searched": {"relaxations by the learned potential": 528, "constitutions ranked by DFT": 22, "forms that DFT began to relax": 13}, "other_forms": [{"form": "[Ce(H₂O)₉]³⁺", "spin": "doublet", "shape": "tricapped trigonal prismatic", "donors": {"H₂O": 9}, "free_energy_above_it_with_no_outer_waters_kJ_per_mol": {"ωB97M-V": -2.5, "PBE0-D3(BJ)": 3.0, "r²SCAN-D4": -5.6, "LC-ωPBE-D3(BJ)": 4.5}}, {"form": "[Ce(H₂O)₇]³⁺", "spin": "doublet", "shape": "capped octahedral", "donors": {"H₂O": 7}, "free_energy_above_it_with_no_outer_waters_kJ_per_mol": {"ωB97M-V": 10.2, "PBE0-D3(BJ)": 6.1, "r²SCAN-D4": 14.4, "LC-ωPBE-D3(BJ)": 4.2}}], "forms_compared_with_outer_waters": {"about": "Each is from its own search, and as DFT left it. ", "forms": [{"form": "[Ce(H₂O)₈]³⁺", "spin": "doublet", "shape": "square antiprismatic", "donors": {"H₂O": 8}}, {"form": "[Ce(H₂O)₉]³⁺", "spin": "doublet", "shape": "capped square antiprismatic", "donors": {"H₂O": 9}}]}, "its_clusters_with_outer_waters": [{"hydrogen_bonds_given_to_the_outer_waters": 15, "hydrogen_bonds_taken_from_them": 6, "ωB97M-V_charge_on_them_e": 0.63, "B3LYP-D4_bonds_to_the_centre_Å": {"H₂O": [2.527, 2.54, 2.597, 2.598, 2.6, 2.601, 2.615, 2.618]}, "ωB97M-V_chemical_potential_less_that_with_no_outer_waters_kJ_per_mol": -4.1}, {"hydrogen_bonds_given_to_the_outer_waters": 15, "hydrogen_bonds_taken_from_them": 2, "ωB97M-V_charge_on_them_e": 0.85, "B3LYP-D4_bonds_to_the_centre_Å": {"H₂O": [2.527, 2.531, 2.538, 2.554, 2.568, 2.568, 2.625, 2.665]}, "ωB97M-V_chemical_potential_less_that_with_no_outer_waters_kJ_per_mol": -20.2}]}, {"species": "C₆H₅O₃⁻", "spin": "singlet", "ωB97M-V_most_negative_donor's_charge_e": -0.86, "ωB97M-V_levels_eV": {"highest filled": -7.377, "lowest empty": 1.09}, "ωB97M-V_dipole_D": 13.27, "ωB97M-V_SMD_solvation_energy_kJ_per_mol": -294.1, "B3LYP-D4_zero_point_energy_kJ_per_mol": 259.9, "symmetry_number": 1, "searched": {"relaxations by the learned potential": 132, "constitutions ranked by DFT": 1, "forms that DFT began to relax": 4}, "its_clusters_with_outer_waters": [{"hydrogen_bonds_given_to_the_outer_waters": 0, "hydrogen_bonds_taken_from_them": 5, "ωB97M-V_charge_on_them_e": -0.43, "ωB97M-V_chemical_potential_less_that_with_no_outer_waters_kJ_per_mol": -22.9}, {"hydrogen_bonds_given_to_the_outer_waters": 0, "hydrogen_bonds_taken_from_them": 5, "ωB97M-V_charge_on_them_e": -0.38, "ωB97M-V_chemical_potential_less_that_with_no_outer_waters_kJ_per_mol": -21.8}, {"hydrogen_bonds_given_to_the_outer_waters": 0, "hydrogen_bonds_taken_from_them": 5, "ωB97M-V_charge_on_them_e": -0.41, "ωB97M-V_chemical_potential_less_that_with_no_outer_waters_kJ_per_mol": -21.7}]}, {"species": "[Ce(C₆H₅O₃)(H₂O)₆]²⁺", "spin": "doublet", "spins_tried": ["doublet"], "ωB97M-V_⟨S²⟩": 0.75, "coordination_number": 8, "shape": "dodecahedral", "bonds_to_the_centre": [{"donor": "phenolic O of C₆H₅O₃", "B3LYP-D4_lengths_Å": [2.355], "ωB97M-V_bond_orders": [0.58]}, {"donor": "carbonyl O of C₆H₅O₃", "B3LYP-D4_lengths_Å": [2.487], "ωB97M-V_bond_orders": [0.4]}, {"donor": "H₂O", "B3LYP-D4_lengths_Å": [2.58, 2.591, 2.613, 2.625, 2.632, 2.644], "ωB97M-V_bond_orders": [0.3, 0.29, 0.28, 0.28, 0.27, 0.26]}], "ωB97M-V_charges_e": {"Ce": 1.47, "C₆H₅O₃": -0.41, "H₂O, on average": 0.16}, "ωB97M-V_spin_on_the_centre": 1.01, "most_positive_proton": {"on": "O", "ωB97M-V_charge_e": 0.429, "B3LYP-D4_bond_length_Å": 0.97}, "ωB97M-V_levels_eV": {"highest filled": -8.316, "lowest empty": 0.259}, "ωB97M-V_dipole_D": 14.07, "ωB97M-V_SMD_solvation_energy_kJ_per_mol": -851.5, "B3LYP-D4_zero_point_energy_kJ_per_mol": 635.1, "symmetry_number": 1, "searched": {"relaxations by the learned potential": 592, "constitutions ranked by DFT": 107, "forms that DFT began to relax": 28}, "other_forms": [{"form": "[Ce(C₆H₅O₃)(H₂O)₇]²⁺", "spin": "doublet", "shape": "capped square antiprismatic", "donors": {"carbonyl O of C₆H₅O₃": 1, "phenolic O of C₆H₅O₃": 1, "H₂O": 7}, "free_energy_above_it_with_no_outer_waters_kJ_per_mol": {"ωB97M-V": 3.2, "PBE0-D3(BJ)": 8.2, "r²SCAN-D4": 2.5, "LC-ωPBE-D3(BJ)": 9.7}}, {"form": "[Ce(C₆H₅O₃)(H₂O)₇]²⁺", "spin": "doublet", "shape": "dodecahedral", "donors": {"phenolic O of C₆H₅O₃": 1, "H₂O": 7}, "free_energy_above_it_with_no_outer_waters_kJ_per_mol": {"ωB97M-V": 22.6, "PBE0-D3(BJ)": 19.8, "r²SCAN-D4": 19.3, "LC-ωPBE-D3(BJ)": 24.6}}], "B3LYP-D4_harmonic_wavenumbers_cm⁻¹": "11i 22 29 39 46 59 65 71 73 80 83 87 91 100 101 110 116 122 130 136 144 165 174 203 205 210 221 233 241 248 254 260 269 286 298 326 327 329 368 371 384 390 413 426 451 515 529 540 549 594 728 767 841 860 932 960 1032 1064 1100 1213 1273 1301 1368 1402 1414 1422 1490 1527 1561 1563 1568 1570 1576 1579 1605 1633 3029 3098 3164 3220 3246 3757 3757 3758 3758 3760 3760 3835 3836 3837 3838 3838 3839", "B3LYP-D4_atoms_Å": "Ce 0.000 0.000 0.000; C 4.918 0.342 -2.109; C 4.378 0.991 -0.885; O 5.291 1.762 -0.235; C 4.994 2.423 0.883; C 3.755 2.371 1.447; C 2.742 1.585 0.823; O 1.552 1.472 1.268; C 3.091 0.868 -0.394; O 2.148 0.139 -0.954; H 5.764 -0.319 -1.858; H 4.137 -0.251 -2.599; H 5.288 1.101 -2.819; H 5.841 2.989 1.272; H 3.545 2.925 2.363; O -2.456 -0.967 0.152; O -0.668 2.381 -0.774; O -0.906 -0.098 -2.462; O 0.902 -1.535 1.867; O 0.213 -2.466 -0.895; O -1.222 0.971 2.095; H -0.945 0.753 -2.927; H -1.503 2.471 -1.260; H -2.698 -1.432 0.969; H -0.751 1.717 2.501; H 0.996 -1.134 2.746; H -0.300 -2.672 -1.692; H -0.395 -0.680 -3.047; H -2.718 -1.565 -0.566; H -2.129 1.286 1.956; H 1.125 -2.719 -1.110; H -0.716 3.037 -0.061; H 0.442 -2.377 2.015", "forms_compared_with_outer_waters": {"about": "Each is from its own search, and as DFT left it. Their free energies are by ωB97M-V and the learned potential's vibrations, and are unsure by about 10 kJ/mol. ", "forms": [{"form": "[Ce(C₆H₅O₃)(H₂O)₆]²⁺", "spin": "doublet", "shape": "dodecahedral", "donors": {"carbonyl O of C₆H₅O₃": 1, "phenolic O of C₆H₅O₃": 1, "H₂O": 6}, "free_energy_kJ_per_mol": 0}, {"form": "[Ce(C₆H₅O₃)(H₂O)₇]²⁺", "spin": "doublet", "shape": "capped square antiprismatic", "donors": {"carbonyl O of C₆H₅O₃": 1, "phenolic O of C₆H₅O₃": 1, "H₂O": 7}, "free_energy_kJ_per_mol": 6}]}, "its_clusters_with_outer_waters": [{"hydrogen_bonds_given_to_the_outer_waters": 12, "hydrogen_bonds_taken_from_them": 5, "ωB97M-V_charge_on_them_e": 0.42, "B3LYP-D4_bonds_to_the_centre_Å": {"phenolic O of C₆H₅O₃": [2.414], "carbonyl O of C₆H₅O₃": [2.555], "H₂O": [2.554, 2.562, 2.563, 2.602, 2.629, 2.63]}, "ωB97M-V_chemical_potential_less_that_with_no_outer_waters_kJ_per_mol": -19.8}], "the_first_cluster's_B3LYP-D4_atoms_Å": "Ce 0.000 0.000 0.000; C 4.928 0.115 -2.165; C 4.435 0.880 -0.988; O 5.347 1.733 -0.458; C 5.073 2.490 0.605; C 3.860 2.457 1.223; C 2.847 1.586 0.723; O 1.676 1.489 1.226; C 3.177 0.763 -0.424; O 2.248 -0.057 -0.877; H 5.308 -0.876 -1.860; H 4.112 -0.050 -2.881; H 5.745 0.659 -2.659; H 5.914 3.118 0.899; H 3.670 3.094 2.087; O -2.417 -1.025 -0.145; O -0.104 2.300 -1.125; O -0.634 -0.357 -2.457; O 0.401 -1.111 2.264; O 0.277 -2.579 -0.434; O -1.423 1.421 1.652; H -1.089 0.398 -2.883; H -0.830 2.351 -1.788; H -2.837 -1.208 0.727; H -1.262 1.153 2.587; H 0.040 -0.644 3.049; H -0.506 -2.931 -0.923; H -0.069 -0.799 -3.131; H -2.403 -1.871 -0.649; H -2.409 1.458 1.549; H 1.067 -2.729 -1.003; H -0.262 3.018 -0.469; H 0.217 -2.072 2.367; O 2.494 -2.415 -2.011; H 2.572 -1.504 -1.602; H 3.365 -2.833 -1.944; O -3.995 0.870 -1.303; H -3.449 0.110 -0.972; H -4.777 0.471 -1.715; O 0.907 -1.903 -4.124; H 1.601 -2.153 -3.462; H 1.378 -1.580 -4.906; O -2.059 -3.333 -1.607; H -1.885 -3.379 -2.585; H -2.415 -4.197 -1.353; O -4.141 1.426 1.453; H -4.176 0.509 1.795; H -4.247 1.327 0.482; O -0.581 0.646 4.133; H -1.046 0.648 4.982; H 0.097 1.371 4.165; O -2.105 1.923 -2.962; H -2.427 2.426 -3.725; H -2.901 1.624 -2.456; O 0.115 -3.827 2.007; H -0.776 -4.197 2.092; H 0.183 -3.536 1.066; O -1.379 -3.440 -4.218; H -1.997 -2.992 -4.816; H -0.549 -2.908 -4.260; O 1.297 2.525 3.710; H 1.442 2.211 2.780; H 0.904 3.407 3.619; O -3.601 -1.220 2.328; H -4.208 -1.941 2.558; H -2.959 -1.185 3.055; O -0.614 3.972 1.017; H 0.224 4.181 1.457; H -0.894 3.107 1.404"}], "run_times": ["a search by a learned potential (OrbMol-v2, with a cheap continuum), with single points by B3LYP-D4 in C-PCM water in PySCF, 4 runs (3 to 39 atoms): 18 to 3,045 s each on 8 vCPUs (AMD EPYC).", "relaxation of the likeliest forms by B3LYP-D4 in C-PCM water, in PySCF, 6 runs (28 to 36 atoms): 551 to 4,061 s each on 16 vCPUs (AMD EPYC, Intel Xeon).", "a search by a learned potential (OrbMol-v2, with a cheap continuum), with single points and forces by B3LYP-D4 in C-PCM water in PySCF, 3 runs (31 to 39 atoms): 680 to 4,790 s each on 8 vCPUs (AMD EPYC).", "a search by a learned potential (OrbMol-v2, with a cheap continuum and a closed-shell stand-in for the centre), with single points by B3LYP-D4 in C-PCM water in PySCF, 2 runs (28 to 39 atoms): 506 to 4,093 s each on 8 vCPUs (AMD EPYC, Intel Xeon).", "a search by a learned potential (OrbMol-v2, with a cheap continuum and a closed-shell stand-in for the centre), with single points and forces by B3LYP-D4 in C-PCM water in PySCF (28 atoms): 740 s on 8 vCPUs (AMD EPYC).", "relaxation of the likeliest forms by B3LYP-D4 in C-PCM water, in PySCF (19 atoms): 372 s on 8 vCPUs (AMD EPYC).", "relaxation of the likeliest forms by B3LYP-D4 in C-PCM water, in PySCF, 2 runs (3 to 14 atoms): 17 to 146 s each on 4 vCPUs (AMD EPYC).", "vibrations by B3LYP-D4 in C-PCM water, in PySCF, 2 runs (3 to 14 atoms): 5 to 572 s each on 4 vCPUs (AMD EPYC).", "def2-TZVPD single points in PySCF, in four functionals in SMD water, and in ωB97M-V also in C-PCM and a vacuum, 6 runs (3 to 25 atoms): 11 to 1,155 s each on 4 vCPUs (AMD EPYC, Intel Xeon).", "def2-TZVPD single points in PySCF, in four functionals in SMD water, and in ωB97M-V also in C-PCM and a vacuum, 10 runs (27 to 33 atoms): 748 to 3,138 s each on 8 vCPUs (AMD EPYC, Intel Xeon).", "vibrations by B3LYP-D4 in C-PCM water, in PySCF, 12 runs (28 to 36 atoms): 1,016 to 2,521 s each on 32 vCPUs (AMD EPYC, Intel Xeon).", "vibrations by B3LYP-D4 in C-PCM water, in PySCF, 2 runs (22 to 25 atoms): 736 to 1,107 s each on 16 vCPUs (AMD EPYC).", "a search of outer waters by a learned potential (OrbMol-v2, with a cheap continuum), 9 runs (50 to 72 atoms): 767 to 1,706 s each on 32 vCPUs (AMD EPYC, Intel Xeon).", "relaxation with outer waters by B3LYP-D4 in C-PCM water, in PySCF, 12 runs (61 to 72 atoms): 1,302 to 5,312 s each on 32 vCPUs (AMD EPYC, Intel Xeon).", "a search of outer waters by a learned potential (OrbMol-v2, with a cheap continuum), with a closed-shell stand-in for the centre, 6 runs (61 to 72 atoms): 1,698 to 2,475 s each on 32 vCPUs (AMD EPYC).", "def2-TZVPD single points in PySCF, in three functionals in SMD water, 4 runs (61 to 64 atoms): 1,321 to 1,954 s each on 32 vCPUs (AMD EPYC, Intel Xeon).", "vibrations with outer waters by B3LYP-D4 in C-PCM water, in PySCF, 24 runs (50 to 69 atoms): 1,047 to 6,975 s each on 32 vCPUs (AMD EPYC, Intel Xeon).", "relaxation with outer waters by B3LYP-D4 in C-PCM water, in PySCF, 3 runs (50 atoms): 469 to 1,663 s each on 16 vCPUs (AMD EPYC).", "def2-TZVPD single points in PySCF, in three functionals in SMD water, 3 runs (50 atoms): 1,235 to 1,604 s each on 16 vCPUs (AMD EPYC, Intel Xeon).", "relaxation of the likeliest forms by B3LYP-D4 in C-PCM water, in PySCF, 4 runs (39 atoms): 2,813 to 7,553 s each on 32 vCPUs (Intel Xeon).", "a search by a learned potential, with no result as it passed its time limit: 5,404 s on 8 vCPUs (AMD EPYC).", "a search by a learned potential (OrbMol-v2, with a cheap continuum and a closed-shell stand-in for the centre), with single points and forces by B3LYP-D4 in C-PCM water in PySCF (39 atoms): 3,098 s on 32 vCPUs (AMD EPYC).", "def2-TZVPD single points in PySCF, in four functionals in SMD water, and in ωB97M-V also in C-PCM and a vacuum, 7 runs (36 to 39 atoms): 1,640 to 2,657 s each on 16 vCPUs (AMD EPYC, Intel Xeon).", "def2-TZVPD single points in PySCF, in three functionals in SMD water, 2 runs (69 to 72 atoms): 2,652 to 2,668 s each on 60 vCPUs (AMD EPYC, Intel Xeon)."]}